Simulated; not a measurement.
{"formula": "Li2PbRh2O6", "space_group": "C2/m", "property": "refractive index and optical absorption", "method": {"name": "r²SCAN by independent particles, moved to HSE06's gap, without excitons, local fields, phonons or spin–orbit coupling", "program": "dft", "known_error": "In our tests on 54 crystals with direct gaps over 1.2 eV, it missed the refractive index measured below the gap by 3% on average, while Abbe numbers were about a quarter too high, and absorption near the edge was often only half the measured."}, "notes": ["If p, d or f levels of Pb form a band edge, spin–orbit coupling mixes them, which can brighten a weak or forbidden transition, though not one that parity forbids, and can shrink the spread between polarisations.", "The onsets share the error of HSE06's gap. In our tests on 13 compounds of Ru, Rh or Os without moments, to which it gave under 2.3 eV, HSE06's gap was always wider than the measured one, by 0.35 eV on average.", "The remaining notes are on the crystal's structure and ground state.", "In our tests on compounds of Rh, Ir, Pd, Pt or Au with oxygen or a halogen, the gap in r²SCAN was typically 30 to 50% narrower than HSE06's, which may itself be too wide."], "structure": {"cell": {"a": 5.402, "b": 9.632, "c": 5.039, "beta": 101.73}, "sites": [["Li", "4g", 0, 0.2424, 0], ["Pb", "2c", 0, 0, 0.5], ["Rh", "4h", 0, 0.336, 0.5], ["O", "4i", 0.3151, 0, 0.2925], ["O", "8j", 0.2154, 0.1823, 0.7177]], "relaxed_in": "r²SCAN", "starting_structure": "a calculated one from the Alexandria database"}, "values": {"refractive_index_at_long_wavelengths": 2.54, "electronic_permittivity": 6.44, "refractive_index_at_589_nm": 2.85, "refractive_index_at_589_nm_by_polarisation": {"nearly perpendicular to the ab plane": 2.18, "along b": 3.12, "at 3° from a": 3.14}, "birefringence_at_long_wavelengths": 0.638, "birefringence_at_589_nm": 0.964, "abbe_number": null, "onset_of_direct_absorption_at_1_per_μm_eV": 2.68, "onset_above_band_gap_eV": 0.45, "onset_of_direct_absorption_at_10_per_μm_eV": 2.79, "direct_absorption_at_589_nm_per_μm": 0, "efficiency_of_an_ideal_solar_cell_0.5_μm_thick_by_direct_absorption_percent": 7.3}, "ground_state": {"method": "r²SCAN", "program": "dft", "energy_above_hull_meV_per_atom": 77, "magnetic_order": "none"}, "notes_on_the_results": {"notes": ["Every transition is moved up by 1.06 eV, which makes the least direct gap 2.68 eV, as in HSE06. The band gap in HSE06 is 2.23 eV, and without phonons nothing is absorbed between the two.", "The transition across r²SCAN's least direct gap, at Γ, is weak: its Kane energy 2|p|²/m is 0.58 eV, as a mean over polarisations. The first transition at that point whose mean Kane energy is 1 eV or more lies 1.79 eV higher.", "Some polarisation reaches 1 per μm at 2.68 eV, and at 2.91 eV all of them do, a spread of 0.23 eV. The first polarisation lies at 7° from a and the last nearly perpendicular to the ab plane, 89° apart.", "Up to 10 eV, the mean ε₂, smoothed by 0.1 eV, has peaks of 14 at 3.2 eV, 3.3 at 4.6 eV and 9.8 at 6.6 eV.", "The mean index rises by 0.4470 from 656 to 486 nm, for an Abbe number of 4.1, which doesn't count, since the crystal absorbs at or near those wavelengths.", "Sunlight (AM1.5G) offers 10.2 mA/cm² above the band gap of 2.23 eV, of which a film 500 nm thick on a mirror, with no reflection at its front, absorbs 4.2 by direct transitions. With only the radiative loss of a perfect absorber with that gap, a film's efficiency would be 7.3%. With so indirect a gap a real film also absorbs with a phonon's help, as silicon does, and could be far more efficient."]}, "run_times": {"this_property": ["HSE06 single point with band energies (11 atoms, 135 k-points, bands at 9 k-points): 32 s on 16 vCPUs (Intel Xeon).", "r²SCAN single point with independent-particle optics (11 atoms, 120 k-points, 60-point k-mesh for the optics, 85 bands, k·p interpolation between the k-points): 67 s on 4 vCPUs (Intel Xeon).", "r²SCAN single point with independent-particle optics (11 atoms, 120 k-points, 1 k-point for the optics, 26 empty bands): 28 s on 4 vCPUs (Intel Xeon).", "Together these used 15 vCPU-minutes."]}}